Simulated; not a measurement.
{"defect": "interstitial N", "place": "1.3 Å from the electrode's outer plane at interface 1", "stack": "amorphous Al₂O₃ between Mo(110) electrodes", "series": ["Interstitial N, in a stack of amorphous Al₂O₃ between Mo(110) electrodes, by its depth", "Interstitials at interface 1, in a stack of amorphous Al₂O₃ between Mo(110) electrodes, by the element", "Interstitial N at the interface, for amorphous Al₂O₃ between electrodes, by the electrode"], "model": "The clean cell has 245 atoms and an area of 112 Å², with sides of 10.3 and 10.9 Å. It repeats the electrode and the oxide with no vacuum, so it's a shorted capacitor with two interfaces, whose outer planes of metal are 18.4 Å apart. The electrode is 5 atomic planes of bcc Mo(110). It has r²SCAN's lattice. The oxide has its exact formula, with no further oxygen for the electrode. So thin a glass lies partly in layers along the electrodes. The learned potential PET-MAD melted the oxide and cooled it over 19 ps to its bulk's density, with springs that kept the electrode whole and the layers from mixing. r²SCAN took the lowest of 3 such stacks, moved oxygen between its faces and its middle to let out a frozen charge, tried 56 local disturbances on it (none of the last round lowered it by over 0.06 eV), and relaxed its atoms and period. It is one model, and a real interface has many structures. A barrier comes from a straight line through the oxide's inner potentials, extended towards the metal, though in a glass they can bend. ", "method": "Plane-wave PAW DFT, with waves that fade out about a cutoff of 510 eV and end at 561, a shifted 2×2×1 k-mesh and 0.2 eV of Gaussian smearing, extrapolated to none. The meta-GGA r²SCAN relaxed all the atoms. The screened hybrid HSE06, the meta-GGA LAK and the GGA PBEsol are single points on its structures. Each functional's last run had a search for lower electronic states, and a free spin unless a note says otherwise. A hybrid gives the oxide the widest gap of these, and is the least suited to the metal. The learned potential PET-MAD tried it in 14 voids of this region, and relaxed 26 more starts around the best. r²SCAN relaxed 5 of the resulting forms. Before r²SCAN's lowest form was chosen, another learned potential relaxed 64 distortions of the best so far, and r²SCAN relaxed 3 of the new forms that it gave. The lattice is the clean stack's. Every formation energy includes r²SCAN's step to a 4×4×1 mesh, which is +0.02 eV. The oxide's band edges are its bulk's in the same functional, lined up by the potential at its inner atoms. A glass's lie in the tails of its bands. The cell is neutral, so any charge on the defect comes from the electrodes, whose Fermi level sets it. Every value is for this cell's 8.9 × 10¹³ defects per cm², with no correction to a lone defect. Inside the oxide that density favours smaller charges, lowers a positive defect's levels and raises a negative one's. No value has vibrations or temperature.", "known_errors": "Against 10 measured barriers for electrons, in stacks with stoichiometric interfaces, HSE06 was 1.34 eV off on average (42% of their size), mostly too low. That failed our check, as it did no better between like cases than predicting no change. Against 8 measured barriers for electrons, in stacks with oxidised interfaces, HSE06 was 0.80 eV off on average (25% of their size), mostly too low. That failed our check, as it did no better between like cases than predicting no change. A defect's shift of the barrier had the measured sign in 9 of 9 cases in HSE06, as a median over sites, though 7 of those medians were under 0.1 eV. No formation energy or size of a shift was checked. Where this model's barriers differ from a real gate's, a defect inside the oxide can take another charge there, and its energy differs by about its charge times that. In r²SCAN, doubling the cell's area (at one k-point) lowered the formation energies of charged defects inside the oxide by 0.07 to 0.21 eV in HfO₂ (four cases, averaging 3.5% of their mean size) and by 0.4 to 0.5 eV in SiO₂ (three, 23%). It moved two in amorphous Al₂O₃ by −0.1 and +0.7 eV, the second of which had rebuilt the small cell's glass, and two at an interface by up to 0.06 eV. A harder search, from other random starts, agreed within 0.02 eV in 22 of 23 sampled cases, and lowered one O vacancy in a glass by 1.4 eV (23%). Both used only PET-MAD. Further starts from another learned potential lowered 5 of 50 cases by over 0.1 eV, by a median of 0.4 eV (19%) and up to 4.8, and the method says whether this case had those. No search annealed, so a lower form can still be missed, above all in a glass.", "notes": ["In LAK the program warned that some Bader basins are unstable, as they can be in a metal, so those atoms' charges are less sure."], "conventions": "A formation energy exchanges atoms with N₂ molecules. Edges and peaks count from the Fermi level, and the near atoms' places from the defect, with z rising through the oxide from interface 1 to 2. The barrier runs from the Fermi level to the oxide's conduction edge. The bands' shift fades towards a far electrode because the two are shorted. The barrier's shift follows that of the bands back to the nearer interface, and a positive one raises the electrode's effective work function. A peak is one in the density of Kohn–Sham states on the oxide's atoms near the defect, between −5 and +2.8 eV, and isn't a charge transition level. An orbital of both spins that lay wholly on those atoms would count as two states.", "formation_energy_eV": {"HSE06": -1.52, "LAK": -1.45, "r²SCAN": -1.74, "PBEsol": -1.8}, "electron_barrier_of_the_clean_interface_eV": {"HSE06": 1.88, "LAK": 1.63, "r²SCAN": 1.53, "PBEsol": 1.1}, "shift_of_that_barrier_eV": {"HSE06": -0.08, "LAK": -0.08, "r²SCAN": -0.08, "PBEsol": -0.07}, "agreement_of_the_functionals": {"formation_energy": "the same sign in all, with a spread of 0.35 eV, or 22% of its mean size", "shift_of_the_barrier": "the same sign in all, with a spread of 0.01 eV, or 13% of its mean size"}, "relaxed_structure": {"r²SCAN": {"bonds_angstrom": {"N246": {"Al160": 1.93, "Al222": 1.94, "Mo80": 2.06, "Mo67": 2.19, "Mo71": 2.27}}, "broken_bonds_angstrom": {"Mo80–Al160": 3.63}, "largest_move_of_a_host_atom_angstrom": {"within 5 Å": 0.74, "beyond": 0.21}, "near_atoms_angstrom": {"N246": [0.0, 0.0, 0.0], "Al160": [-0.56, -1.57, 0.97], "Al222": [0.38, 1.63, 0.97], "Mo80": [-0.97, 1.15, -1.41], "Mo67": [1.71, 0.34, -1.33], "Mo71": [-0.54, -1.62, -1.5], "O86": [2.65, -0.95, 0.24], "O152": [0.6, -1.55, 2.34], "O191": [1.74, 1.03, 2.04], "Al192": [2.1, -0.67, 1.93], "O90": [-1.02, 2.01, 2.05], "O114": [-2.05, -1.45, 1.89], "Mo70": [2.03, -2.37, -1.31], "O110": [1.38, 3.15, 0.85], "Mo78": [1.61, 2.98, -1.27], "Mo54": [0.62, -0.63, -3.59], "Al136": [-2.27, 2.79, 0.88]}}}, "other_minima_without_the_electronic_search": {"r²SCAN": [{"eV_higher": 0.23, "bonded_to": "three Mo and two Al"}, {"eV_higher": 0.3, "bonded_to": "four Mo and one Al"}, {"eV_higher": 0.37, "bonded_to": "two Al and one Mo"}, {"eV_higher": 0.83, "bonded_to": "five Mo"}]}, "electrons": {"HSE06": {"oxide_edges_nearest_the_defect_in_the_clean_stack_eV": {"valence": -3.56, "conduction": 1.88}, "those_edges_as_the_layer_of_defects_shifts_them_eV": {"valence": -3.65, "conduction": 1.79}, "peaks_that_it_adds_in_that_gap": "none found", "bader_electrons_gained_by_the_electrode": -1.03, "bader_charges": {"N246": -1.96, "Al160": 2.33, "Al222": 2.49, "Mo80": 0.12, "Mo67": 0.43, "Mo71": -0.35}, "their_changes_from_the_clean_stack": {"Al160": 0.68, "Al222": 0.31, "Mo80": 0.73, "Mo67": 0.2, "Mo71": 0.12}, "spin_on_the_near_atoms_muB": 0.0, "shift_of_the_oxide's_bands_eV_by_distance_from_that_interface": {"4 Å": -0.08, "7 Å": -0.04, "10 Å": -0.03, "12 Å": -0.02, "15 Å": -0.01}}, "LAK": {"oxide_edges_nearest_the_defect_in_the_clean_stack_eV": {"valence": -2.86, "conduction": 1.63}, "those_edges_as_the_layer_of_defects_shifts_them_eV": {"valence": -2.95, "conduction": 1.53}, "peaks_that_it_adds_in_that_gap": "none found", "bader_electrons_gained_by_the_electrode": -1.07, "bader_charges": {"N246": -2.02, "Al160": 2.35, "Al222": 2.51, "Mo80": 0.14, "Mo67": 0.44, "Mo71": -0.38}, "their_changes_from_the_clean_stack": {"Al160": 0.73, "Al222": 0.31, "Mo80": 0.76, "Mo67": 0.19, "Mo71": 0.11}, "spin_on_the_near_atoms_muB": 0.0, "shift_of_the_oxide's_bands_eV_by_distance_from_that_interface": {"4 Å": -0.08, "7 Å": -0.05, "10 Å": -0.04, "12 Å": -0.02, "15 Å": -0.01}}, "r²SCAN": {"oxide_edges_nearest_the_defect_in_the_clean_stack_eV": {"valence": -2.84, "conduction": 1.53}, "those_edges_as_the_layer_of_defects_shifts_them_eV": {"valence": -2.93, "conduction": 1.44}, "peaks_that_it_adds_in_that_gap": "none found", "bader_electrons_gained_by_the_electrode": -1.02, "bader_charges": {"N246": -1.96, "Al160": 2.34, "Al222": 2.5, "Mo80": 0.13, "Mo67": 0.43, "Mo71": -0.35}, "their_changes_from_the_clean_stack": {"Al160": 0.68, "Al222": 0.31, "Mo80": 0.72, "Mo67": 0.2, "Mo71": 0.12}, "spin_on_the_near_atoms_muB": 0.0, "shift_of_the_oxide's_bands_eV_by_distance_from_that_interface": {"4 Å": -0.08, "7 Å": -0.04, "10 Å": -0.03, "12 Å": -0.02, "15 Å": -0.01}}, "PBEsol": {"oxide_edges_nearest_the_defect_in_the_clean_stack_eV": {"valence": -2.52, "conduction": 1.1}, "those_edges_as_the_layer_of_defects_shifts_them_eV": {"valence": -2.6, "conduction": 1.02}, "peaks_that_it_adds_in_that_gap": "none found", "bader_electrons_gained_by_the_electrode": -0.91, "bader_charges": {"N246": -1.88, "Al160": 2.24, "Al222": 2.42, "Mo80": 0.13, "Mo67": 0.42, "Mo71": -0.3}, "their_changes_from_the_clean_stack": {"Al160": 0.64, "Al222": 0.36, "Mo80": 0.63, "Mo67": 0.2, "Mo71": 0.13}, "spin_on_the_near_atoms_muB": 0.0, "shift_of_the_oxide's_bands_eV_by_distance_from_that_interface": {"4 Å": -0.07, "7 Å": -0.04, "10 Å": -0.03, "12 Å": -0.02, "15 Å": -0.01}}}, "run_times": ["survey of an interstitial's places with the learned potential PET-MAD (246 atoms): 176 s on 16 vCPUs (Intel Xeon).", "search of the defect's forms with the learned potential PET-MAD (246 atoms): 397 s on 16 vCPUs (Intel Xeon).", "relaxation with r²SCAN, 9 runs (245 to 246 atoms): 64 to 1,101 s each on 16 vCPUs (AMD EPYC, Intel Xeon).", "single point with r²SCAN, 4 runs (245 to 246 atoms): 315 to 1,717 s each on 16 vCPUs (AMD EPYC, Intel Xeon).", "relaxations with a learned potential, and not DFT (246 atoms): 17 s on one shared H100.", "single point with HSE06 (245 atoms): 140 s on one H200.", "run in the DFT code that needed a larger machine (246 atoms): 6,471 s on 32 vCPUs (AMD EPYC 9755).", "single point with HSE06 (246 atoms): 191 s on one H100.", "single point with LAK, 2 runs (245 to 246 atoms): 856 to 2,097 s each on 16 vCPUs (AMD EPYC, Intel Xeon).", "single point with PBEsol, 2 runs (245 to 246 atoms): 399 to 1,246 s each on 16 vCPUs (AMD EPYC, AMD EPYC 9755)."]}